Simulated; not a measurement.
{"formula": "MgNiPd4Ga2", "space_group": "P4/mmm", "property": "plasma frequency and Fermi velocity", "method": {"name": "r²SCAN", "program": "The DFT code and BoltzTraP2 26.3.1", "known_error": "In our tests on 28 metals, its plasma frequencies missed the measured ones by 13% in the median and were mostly too high, most of all in the magnets Fe and FeSn, at 1.7 and 2.6 times the measured."}, "notes": ["BoltzTraP2 interpolated the bands from 180 irreducible k-points. The sums over the Fermi surface are at 300 K, without spin–orbit coupling. The plasma frequency is Drude's, unscreened. All electrons are taken to have one mean free path λ, which isn't calculated. Correlations that make electrons heavier are left out."], "values": {"plasma_frequency_eV": 3.6, "rms_fermi_velocity_1e5_m_per_s": 6.12, "resistivity_times_mean_free_path_1e-16_ohm_m2": 24.8, "lowest_plasma_frequency_eV": 3.4, "highest_plasma_frequency_eV": 3.96, "resistivity_times_mean_free_path_along_best_axis_1e-16_ohm_m2": 23.0, "resistivity_times_mean_free_path_along_worst_axis_1e-16_ohm_m2": 25.8}, "structure": {"cell": {"a": 4.034, "c": 6.919}, "sites": [["Mg", "1a", 0, 0, 0], ["Ni", "1d", 0.5, 0.5, 0.5], ["Pd", "4i", 0, 0.5, 0.2566], ["Ga", "1b", 0, 0, 0.5], ["Ga", "1c", 0.5, 0.5, 0]], "relaxed_in": "r²SCAN", "starting_structure": "a calculated one from the Open Quantum Materials Database"}, "ground_state": {"method": "r²SCAN", "program": "dft", "energy_above_hull_meV_per_atom": 47, "magnetic_order": "none"}, "notes_on_the_results": {"notes": ["The plasma frequency is 3.40 eV in the ab plane and 3.96 along c, with a root mean square of 3.60. On their own k-mesh, these sums have 0.19 states per eV and atom at the Fermi level.", "The resistivity times λ is 25.8 × 10⁻¹⁶ Ω m² in the ab plane and 23.0 along c, with a harmonic mean of 24.8."]}, "run_times": {"this_property": ["r²SCAN single point with band energies, 2 runs (8 atoms, 384 k-points): 11 s (bands at 75 k-points) and 13 s (bands at 180 k-points) on 4 vCPUs (AMD EPYC).", "r²SCAN single point with band energies (8 atoms, 384 k-points, bands at 320 k-points): 10 s on 16 vCPUs (AMD EPYC).", "BoltzTraP2, band interpolation and Boltzmann transport, 2 runs (8 atoms, 7 bands): 10 s (75 irreducible k-points) and 10 s (180 irreducible k-points) on 4 vCPUs (AMD EPYC).", "Together these used 5.6 vCPU-minutes."]}}